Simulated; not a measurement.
{"formula": "Cu2MnTiS4", "space_group": "I-42m", "property": "piezoelectric response", "method": {"name": "r²SCAN, from the Berry phases and stresses of strained cells, the Born charges and the vibrations at Γ, at 0 K, with those charges from Berry phases, and with the electronic permittivity in HSE06, in its magnetic order and averaged over that order's domains", "program": "dft", "known_error": "In our tests of r²SCAN on three crystals like wurtzite, d₃₃ was 2 to 20% from the measured one, and a soft crystal's coefficients, or those whose electrons' and atoms' parts largely cancel, can be much further off; none of those tests was on a magnet."}, "notes": ["Perturbation theory here doesn't take r²SCAN with spin, so the electronic permittivity, on which k² and g rest in part, is HSE06's. In our tests HSE06's electronic permittivity was 5% below the measured one in MnO, and 7 to 25% below PBEsol+U's in four oxides.", "The coefficients are the independent ones of one structural domain, in Voigt's notation, with x along a and y in the plane of a and b. e is for a held strain, and d for a free crystal. Both change sign in the inverted crystal.", "The remaining notes are on the crystal's structure and ground state.", "r²SCAN can choose the wrong magnetic order, or give one to a crystal that really has none."], "caution": "Some of these results are doubtful; see the notes after them.", "structure": {"cell": {"a": 5.406, "c": 10.54}, "sites": [["Cu", "4d", 0, 0.5, 0.25], ["Mn", "2a", 0, 0, 0], ["Ti", "2b", 0, 0, 0.5], ["S", "8i", 0.2414, 0.2414, 0.3708]], "relaxed_in": "r²SCAN", "starting_structure": "a calculated one from the Alexandria database"}, "values": {"largest_longitudinal_e_C_per_m2": 0.1, "largest_longitudinal_d_pC_per_N": 1.7, "largest_shear_d_pC_per_N": 7.0, "size_of_hydrostatic_d_pC_per_N": 0.0, "largest_longitudinal_g_mV_m_per_N": 17.9, "largest_thickness_coupling_k2_percent": 0.1, "largest_shear_thickness_coupling_k2_percent": 0.5, "largest_clamped_film_e31f_C_per_m2": 0.22, "largest_harvesting_figure_GPa": 0.48, "e_C_per_m2": {"e14": -0.02, "e36": -0.22}, "d_pC_per_N": {"d14": -0.9, "d36": -7.0}, "elastic_constants_GPa": {"C11": 97.9, "C12": 71.2, "C13": 68.1, "C33": 97.8, "C44": 24.6, "C66": 30.7}}, "ground_state": {"method": "r²SCAN", "program": "dft", "energy_above_hull_meV_per_atom": 36, "magnetic_order": "antiferromagnetic"}, "notes_on_the_results": {"notes": ["The longitudinal e is largest in size along (x, y, z) = (0.58, 0.58, 0.58), at −0.10 C/m². Of that, +0.93 comes from the electrons with the atoms held, and −1.03 from the atoms' shifts.", "A plate's most nearly longitudinal thickness vibration has a coupling k² of up to 0.1%, with the plate's normal along (x, y, z) = (0.57, 0.57, 0.60). Along it, the static permittivity with the cell held is 10.8, and the stiffness against stretching is 114 GPa. A shear thickness vibration's k² is up to 0.5%, with the normal along (x, y, z) = (0.69, 0.00, 0.73). Its motion is along (x, y, z) = (0.00, 1.00, 0.00), with an e of 0.12 C/m² in size and a stiffness at zero field of 27.5 GPa. The static permittivity along that normal is 10.8.", "In a film that its substrate holds in the plane, the transverse coefficient e₃₁,f, which is the charge on its faces for a stretch in the plane, is up to 0.22 C/m² in size, with the film's normal along c. With that normal, e₃₁,f is −0.22 C/m² for a stretch along (x, y, z) = (0.71, 0.71, 0.00), against +0.22 for one across that. Of the −0.22, +0.71 comes from the electrons with the atoms held, and −0.93 from the atoms' shifts, to which the vibration at 405 cm⁻¹ (53% S and 47% Ti, by kinetic energy) gives −0.55. The harvesting figure e₃₁,f²/ε is up to 0.48 GPa, with the normal along c, where the film's relative permittivity is 10.8.", "In size, the largest longitudinal d is 1.7 pC/N, along (x, y, z) = (0.58, 0.58, 0.58). The largest voltage coefficient g of a plate with electrodes on its faces, which is d over the free crystal's permittivity, both along its normal, is 17.9 mV m/N, along (x, y, z) = (0.58, 0.58, 0.57). The largest shear coefficient of any cut is 7.0 pC/N in size, with the field along c, and the shear in the plane normal to the field. The crystal isn't polar, so an equal pressure on all sides gives no polarisation.", "The electrons' and the atoms' parts largely cancel, so e and the figures that follow from it are rough.", "For comparison, the crystal was relaxed again and calculated wholly in PBEsol, with a U of 3.9 eV on Mn. Its volume there is 1.4% smaller. Its gap on the k-mesh is then 0.81 eV. That gives a largest longitudinal e of 0.11 C/m² and d of 2.1 pC/N. That relaxation, and any run in PBEsol with phonons or Berry phases, count in this record's times, but not in its values.", "The remaining notes are on the crystal's structure and ground state.", "Without a U, the gap in r²SCAN of a compound with moments on an open d shell can be several times too narrow."]}, "run_times": {"this_property": ["r²SCAN finite-difference Γ-point phonons with their ground state (16 atoms, 72 k-points, spin-polarised): 12 min on 16 vCPUs (Intel Xeon).", "r²SCAN single point with Berry-phase polarisation, 25 runs (16 atoms, spin-polarised): from 28 s to 2.2 min (both of those: 180 k-points) on 16 vCPUs (Intel Xeon), summing to 26 min.", "HSE06 single point (16 atoms, 36 k-points, spin-polarised): 79 s on 16 vCPUs (Intel Xeon).", "HSE06 DFPT permittivity and Born charges with their ground state (16 atoms, 36 k-points, further k-points of its own for the field's response, spin-polarised): 11 min on 32 vCPUs (Intel Xeon).", "PBEsol+U single point, 2 runs (16 atoms, spin-polarised): 45 s (36 k-points) and 72 s (128 k-points) on 4 vCPUs (Intel Xeon).", "PBEsol+U relaxation (16 atoms, 60 k-points, spin-polarised, 6 steps): 19 s on 16 vCPUs (Intel Xeon).", "PBEsol+U single point with band energies, 2 runs (16 atoms, 128 k-points, spin-polarised): 42 s (bands at 13 k-points) and 50 s (bands at 102 k-points) on 16 vCPUs (Intel Xeon).", "PBEsol+U single point with band energies (16 atoms, 128 k-points, bands at 7 k-points, spin-polarised): 76 s on 4 vCPUs (Intel Xeon).", "PBEsol+U DFPT Γ-point phonons, permittivity and Born charges with their ground state (16 atoms, 72 k-points, further k-points of its own for the field's response, spin-polarised): 3.8 min on 16 vCPUs (Intel Xeon).", "PBEsol+U single point with Berry-phase polarisation, 7 runs (16 atoms, 294 k-points, spin-polarised): 41 s to 1.8 min each on 16 vCPUs (Intel Xeon), summing to 7.4 min.", "Together these used 20 vCPU-hours."]}}